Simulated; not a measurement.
{"film": "amorphous InGaZnO₄ (cooled at 3 K/ps)", "defect": "one added H", "series": "Added H atoms in amorphous InGaZnO₄ (cooled at 3 K/ps), from site to site", "method": "Plane-wave PAW DFT in our DFT code, at the one k-point (¼, ¼, ¼) and at the film's own fixed lattice. r²SCAN found the structures, with the middle of a smooth cutoff at 330 eV in the searches and then at 540 eV. HSE06, DD-PBE0 and HISS are single points at those structures, at 510 eV. DD-PBE0 has 1/ε∞ = 0.275 of exact exchange, by the film's calculated ε∞, and HISS is a double range-separated hybrid. An even number of electrons was relaxed without spin, and then tested for a lower magnetic state in r²SCAN, but in the hybrids only at saddles with a narrow gap. \"HSE06, relaxed\" is no single point, but has each structure converged again in HSE06. At each charge DFT relaxed starting structures about the site, and for a full shell that stayed there a learned potential proposed more. The lowest form at the site was taken, which needn't be the lowest in the cell. Where hops were searched, it then settled, step by step, into any lower minimum that it reaches with its electrons kept, either over less than 0.2 eV or, if that minimum is no hop away, by a way no higher than its lowest hop. Values are for the settled form unless they say otherwise. H was searched throughout one sphere, of radius 3.5 Å about an O, so its forms lie at different places. At +1 it's a hydroxyl. At −1 it was searched as H⁻ on metal, and separately as a hydroxyl beside two electrons that metals trap within 4.2 Å of the H, and a level takes the lower of those in each method unless it says otherwise. That second search mostly began by drawing two metals together as the O between them made way. It had no learned potential, hops or settling, so how fast its form arises is unknown, and charge 0 wasn't started from it. A hop moves an O or H by over 1.5 Å to another site, or changes what an H is bonded to. It keeps any trapped electrons at every minimum and saddle on its way, and in r²SCAN has a barrier back of at least 0.15 eV. Its barrier is r²SCAN's highest saddle over the start, with no zero-point energy or correction for images. Where it has several, those within 0.1 eV of that one were tested too, and some lower ones, as where its prefactor is large. Its rate adds the waiting time over any of them that lengthens the wait by a quarter or more in some method. An untested one may still be the slowest. A rate is along that one way, and counts no time in any minimum but the start. A hop's end may fall further. A single hop may be undone, so these aren't the activation energies of diffusion. Climbing-image nudged elastic bands (NEBs) ran towards the likeliest neighbouring minima. A saddle was sought at each hump, and any that converged was relaxed down both sides, until saddles, or NEBs with no hump, joined the two ends, or a few rounds had run. The lowest hops found are given, with each sort of end in turn. Rates are from harmonic transition-state theory with quantum modes and no thermal expansion, times Skodje and Truhlar's tunnelling factor for a parabolic barrier. A prefactor is one saddle's rate divided by exp(−barrier/kT), so it includes the zero-point energy, which the barrier leaves out. Every method's rate has r²SCAN's prefactor, in which any other mode within 15 cm⁻¹ of zero counts as 15. The modes are the whole cell's, at the lower cutoff. Structures and charges are r²SCAN's. In, Ga and Zn count as bonded to O within 2.65, 2.35 and 2.5 Å, and to H within 2.45, 2.2 and 2.25. A bond to O is broken or made if it passes that by 0.15 Å on both sides. Coordinates are in Å from the O, the vacant site, the H or the middle of two H.", "film's_making": "The film is modelled by 8 cubic, periodic and stoichiometric cells of 168 atoms, with no surface and no hydrogen of their own. A learned potential cooled each from a melt, at 3 K/ps from 1,900 to 700 K, at no pressure. r²SCAN relaxed the cells to zero pressure, though a cube keeps a shear stress of about 1 GPa, and aged them: it put a vacancy (neutral, and +2) or a proton at each O, or a hydride beside each metal atom, relaxed, undid that and relaxed again, and kept any form that was over 0.04 eV lower with no O–O or metal–metal bond. A wider search can still find lower ones. A sputtered or ALD film isn't made so, and its structure may differ.", "known_errors": "At 34 sites r²SCAN's search was repeated with twice the effort and another seed. Of their 50 lowest barriers, 37 stayed within 0.05 eV. The rest moved by a median of 24%, and three several-fold, mostly as the defect began in another form. At the full cutoff and with opposite finite differences, 12 hops' r²SCAN prefactors moved by 0.08 of a decade (root mean square; 20%), but the harmonic approximation itself wasn't tested. Converged again in cells eight times as large, in r²SCAN at the lower cutoff, 61 barriers moved by 0.10 eV (root mean square; 12% of their mean), and most where the defect rearranges the film widely. Nine more had saddles whose filled level lay over r²SCAN's conduction edge or within 0.3 eV of it, and at least four of those ionised. Even with their electrons kept at the defect, the nine fell by 25% on average (17% in HSE06 at those structures), and two by over 75%. At the same structures, 31 r²SCAN barriers differed in VASP by 0.05 eV (root mean square; 6%). Against the RPA at the same structures, 36 barriers of defects with H were on average 12% lower in r²SCAN, and 7 to 8% in HSE06 and DD-PBE0, while HISS's scattered by 12%. For 24 of bare vacancies, the root mean square difference was 5% in HSE06 and DD-PBE0, 10% in r²SCAN and 14% in HISS. ", "lab_check": "We found no measurement of single hops in a film, or of H⁻'s, so only H⁺'s long-range diffusion was tested. For H⁺ in crystalline In₂O₃, HSE06's diffusivity at 450 °C was 6 times the measured one, within our bar of 30 times, but its activation energy was 44% (0.21 eV) too high, which misses our bar of 25%. In amorphous InGaZnO₄, HSE06's diffusivity (a geometric mean of eight cells) was off from four measured ones by a factor of 12 (from the logarithms' root mean square), within the bar of 30, being about 12 times too low at 100 °C and 19 times too high at 400. Its activation energy was 54% (0.44 eV) over the slope through those four, which misses the bar of 25%, and the other methods' were 46 to 68% over. The search was widened after the first comparison, in which HSE06 had a factor of 14 and 61%. The four are from one study, by way of a later paper's figure, of films rich in H whose ratio we took to be 1:1:1, and don't lie on one line: deuterium's slope up to 200 °C is 0.89 eV, and H's from 300 °C is 1.29. In crystalline ZnO, where we set no bar as measured slopes disagree, HSE06's diffusivity at 300 °C was about 85 times two measured ones, which traps may lower. Models of films' anneals and transistors' drift that were built on like calculations have missed their tests against measurements.", "cell": {"atoms": "In24 Ga24 Zn24 O96", "side_Å": 12.8, "film's_density_g/cm³": 5.88}, "site": "cell 8, site 93, an O that was chosen at random, apart from its cell's others", "charges": [{"charge": "+1", "start": {"hydrogen_is": "a hydroxyl", "hydrogen": [{"nearest_O_Å": 0.987, "next_O_Å": 2.0, "between_those_O_Å": 2.96, "nearest_O's_metals": "Zn at 2.01 Å (4 O), In at 2.28 Å (6 O), In at 2.30 Å (5 O)", "Bader_charge_e": 0.61}]}, "search": "15 relaxations at neighbouring places, 31 NEBs and 39 saddles", "hops": [{"hop": "the proton moves to another O", "saddles_on_the_way": 2, "H_moves_Å": [1.49], "film's_change": {"furthest_move": "In by 0.85 Å", "move_over_0.5_Å": "1 In and 3 O", "bonds_broken": "2 In–O", "bonds_made": "2 In–O"}, "saddle": {"its_unstable_mode_moves_most": "H", "hydrogen": [{"nearest_O_Å": 1.237, "next_O_Å": 1.27, "between_those_O_Å": 2.41, "nearest_O's_metals": "Zn at 1.97 Å (4 O), In at 2.22 Å (5 O), In at 2.23 Å (6 O)", "Bader_charge_e": 0.61}], "atoms_within_3.5_Å_of_the_moving_H_xyz": "H 0.00 0.00 0.00; O -0.86 0.82 0.34; O 0.92 -0.34 -0.80; In 0.70 1.96 -0.77; Zn -2.53 -0.14 -0.05; O 0.62 -1.46 2.20; In -0.25 -1.47 -2.58; Ga 2.64 -1.17 -0.95; O -0.26 -2.92 -0.99; O -2.30 -1.26 -1.67; Zn 0.21 -2.95 0.96; O 0.64 2.80 1.40; In -1.24 2.09 2.13; Ga 2.36 -0.88 2.16; O 0.63 1.80 -2.84", "imaginary_wavenumber_cm⁻¹": 1273}, "end": {"hydrogen_is": "a hydroxyl", "hydrogen": [{"nearest_O_Å": 0.975, "next_O_Å": 2.12, "between_those_O_Å": 3.03, "nearest_O's_metals": "Ga at 1.93 Å (4 O), In at 2.34 Å (6 O)", "Bader_charge_e": 0.59}]}, "end_over_the_start_eV": {"r²SCAN": -0.28, "HSE06": -0.22, "DD-PBE0": -0.21, "HISS": -0.18, "HSE06, relaxed": -0.22}, "barrier_eV": {"r²SCAN": 0.54, "HSE06": 0.65, "DD-PBE0": 0.69, "HISS": 0.81, "HSE06, relaxed": 0.66}, "barrier's_range_across_methods": {"eV": 0.27, "percent_of_their_mean": 40}, "zero-point_change_eV": -0.17, "rates": {"100 °C": {"prefactor_THz": 4400.0, "log10_of_the_rate_per_second": {"r²SCAN": 8.3, "HSE06": 6.8, "DD-PBE0": 6.4, "HISS": 4.7, "HSE06, relaxed": 6.8}, "range_in_decades": 3.6, "H's_rate_over_D's": 7.6}, "250 °C": {"prefactor_THz": 670.0, "log10_of_the_rate_per_second": {"r²SCAN": 9.6, "HSE06": 8.5, "DD-PBE0": 8.2, "HISS": 7.0, "HSE06, relaxed": 8.5}, "range_in_decades": 2.6, "H's_rate_over_D's": 3.6}, "400 °C": {"prefactor_THz": 290.0, "log10_of_the_rate_per_second": {"r²SCAN": 10.4, "HSE06": 9.6, "DD-PBE0": 9.3, "HISS": 8.4, "HSE06, relaxed": 9.5}, "range_in_decades": 2.0, "H's_rate_over_D's": 2.6}}}, {"hop": "the proton moves to another O", "saddles_on_the_way": 1, "H_moves_Å": [2.04], "film's_change": {"furthest_move": "Zn by 0.96 Å", "move_over_0.5_Å": "1 Zn and 2 O", "bonds_broken": "1 In–O and 1 Zn–O", "bonds_made": "1 Zn–O"}, "saddle": {"its_unstable_mode_moves_most": "H", "hydrogen": [{"nearest_O_Å": 1.203, "next_O_Å": 1.34, "between_those_O_Å": 2.51, "nearest_O's_metals": "Zn at 1.95 Å (4 O), In at 2.14 Å (5 O), In at 2.51 Å (5 O)", "Bader_charge_e": 0.61}], "atoms_within_3.5_Å_of_the_moving_H_xyz": "H 0.00 0.00 0.00; O 0.55 1.00 -0.39; O -0.90 -0.96 0.21; Zn -0.77 0.92 -1.82; In 0.46 2.47 1.17; Zn -0.46 -2.36 -1.48; O -2.45 1.40 -0.71; O -0.52 -0.81 -2.80; O 2.48 -1.14 1.20; In -2.87 -0.19 0.84; Zn 1.31 -0.62 2.66; O 0.43 1.25 2.85; Ga -1.06 -2.68 1.26; Zn 2.04 -2.58 -0.07; O 0.29 -3.43 0.25", "imaginary_wavenumber_cm⁻¹": 1184}, "end": {"hydrogen_is": "a hydroxyl", "hydrogen": [{"nearest_O_Å": 0.968, "next_O_Å": 2.64, "between_those_O_Å": 3.32, "nearest_O's_metals": "Ga at 2.03 Å (5 O), In at 2.26 Å (6 O), Zn at 2.38 Å (5 O)", "Bader_charge_e": 0.57}]}, "end_over_the_start_eV": {"r²SCAN": -0.14, "HSE06": -0.1, "DD-PBE0": -0.09, "HISS": -0.05, "HSE06, relaxed": -0.09}, "barrier_eV": {"r²SCAN": 0.86, "HSE06": 0.97, "DD-PBE0": 1.01, "HISS": 1.17, "HSE06, relaxed": 0.98}, "barrier's_range_across_methods": {"eV": 0.3, "percent_of_their_mean": 30}, "zero-point_change_eV": -0.18, "rates": {"100 °C": {"prefactor_THz": 12000.0, "log10_of_the_rate_per_second": {"r²SCAN": 4.4, "HSE06": 3.0, "DD-PBE0": 2.5, "HISS": 0.3, "HSE06, relaxed": 2.9}, "range_in_decades": 4.1, "H's_rate_over_D's": 7.0}, "250 °C": {"prefactor_THz": 1900.0, "log10_of_the_rate_per_second": {"r²SCAN": 7.0, "HSE06": 6.0, "DD-PBE0": 5.6, "HISS": 4.0, "HSE06, relaxed": 5.9}, "range_in_decades": 2.9, "H's_rate_over_D's": 3.5}, "400 °C": {"prefactor_THz": 840.0, "log10_of_the_rate_per_second": {"r²SCAN": 8.4, "HSE06": 7.7, "DD-PBE0": 7.4, "HISS": 6.2, "HSE06, relaxed": 7.6}, "range_in_decades": 2.3, "H's_rate_over_D's": 2.6}}}, {"hop": "the proton moves to another O", "saddles_on_the_way": 2, "H_moves_Å": [1.3], "film's_change": {"furthest_move": "O by 1.29 Å", "move_over_0.5_Å": "3 O", "bonds_broken": "2 In–O", "bonds_made": "1 In–O and 1 Zn–O"}, "saddle": {"its_unstable_mode_moves_most": "H", "hydrogen": [{"nearest_O_Å": 1.235, "next_O_Å": 1.25, "between_those_O_Å": 2.45, "nearest_O's_metals": "Ga at 1.85 Å (4 O), Ga at 1.87 Å (4 O)", "Bader_charge_e": 0.61}], "atoms_within_3.5_Å_of_the_moving_H_xyz": "H 0.00 0.00 0.00; O 1.16 0.08 0.41; O -1.07 0.32 -0.56; In 0.39 1.21 -1.95; O 0.22 2.51 0.09; In -1.55 1.74 1.02; Ga 1.50 1.73 1.18; Ga 1.85 -1.56 0.97; O 0.26 -2.39 1.20; O 0.79 -0.92 -2.45; Zn -2.61 -0.74 -1.13; Zn -0.88 -1.54 2.53; O -1.61 0.42 2.64", "imaginary_wavenumber_cm⁻¹": 1093}, "end": {"hydrogen_is": "a hydroxyl", "hydrogen": [{"nearest_O_Å": 0.983, "next_O_Å": 2.03, "between_those_O_Å": 2.94, "nearest_O's_metals": "Ga at 1.89 Å (4 O), Ga at 1.90 Å (4 O)", "Bader_charge_e": 0.61}]}, "end_over_the_start_eV": {"r²SCAN": 0.64, "HSE06": 0.64, "DD-PBE0": 0.64, "HISS": 0.67, "HSE06, relaxed": 0.64}, "barrier_eV": {"r²SCAN": 0.9, "HSE06": 0.93, "DD-PBE0": 0.95, "HISS": 1.04, "HSE06, relaxed": 0.93}, "barrier's_range_across_methods": {"eV": 0.14, "percent_of_their_mean": 14}, "zero-point_change_eV": -0.13, "rates": {"100 °C": {"prefactor_THz": 770.0, "log10_of_the_rate_per_second": {"r²SCAN": 2.7, "HSE06": 2.3, "DD-PBE0": 2.0, "HISS": 0.9, "HSE06, relaxed": 2.3}, "range_in_decades": 1.8, "H's_rate_over_D's": 5.2}, "250 °C": {"prefactor_THz": 200.0, "log10_of_the_rate_per_second": {"r²SCAN": 5.6, "HSE06": 5.3, "DD-PBE0": 5.1, "HISS": 4.3, "HSE06, relaxed": 5.3}, "range_in_decades": 1.3, "H's_rate_over_D's": 3.2}, "400 °C": {"prefactor_THz": 100.0, "log10_of_the_rate_per_second": {"r²SCAN": 7.3, "HSE06": 7.0, "DD-PBE0": 6.9, "HISS": 6.2, "HSE06, relaxed": 7.0}, "range_in_decades": 1.0, "H's_rate_over_D's": 2.5}}}]}, {"charge": "−1", "start": {"hydrogen_is": "H on metal", "hydrogen": [{"nearest_O_Å": 2.461, "its_metals": "Zn at 1.79 Å (4 O), In at 1.86 Å (5 O)", "Bader_charge_e": -0.42}]}, "search": "22 relaxations at neighbouring places, 14 NEBs and 18 saddles", "ionising": "It can give electrons to the conduction band, as it becomes a hydroxyl. In r²SCAN the lowest such way found has its top 1.01 eV over the start. That is only an upper bound, and has no rate, since the band lies well over its true edge at this k-point.", "hops": [{"hop": "H moves among the metals", "saddles_on_the_way": 1, "H_moves_Å": [2.08], "film's_change": {"furthest_move": "Zn by 1.05 Å", "move_over_0.5_Å": "1 Zn and 3 O", "bonds_broken": "1 Zn–O", "bonds_made": "3 Zn–O"}, "saddle": {"its_unstable_mode_moves_most": "H", "hydrogen": [{"nearest_O_Å": 2.362, "its_metals": "Zn at 1.80 Å (4 O), In at 1.91 Å (5 O)", "Bader_charge_e": -0.44}], "atoms_within_3.5_Å_of_the_moving_H_xyz": "H 0.00 0.00 0.00; Zn -0.02 -0.98 1.51; In -0.75 1.76 0.02; O 1.32 -1.93 0.30; O -1.01 0.93 1.97; O -0.86 1.33 -2.08; Zn -1.88 -0.26 -2.05; O 1.15 2.57 -0.69; O -2.54 -1.58 -0.79; Ga 2.42 1.94 0.49; Ga 2.94 -1.14 0.11; O 1.94 1.57 2.18; In 1.08 1.58 -2.80; Zn 0.77 -3.15 -1.09; O -1.53 -2.47 1.85", "imaginary_wavenumber_cm⁻¹": 39}, "end": {"hydrogen_is": "H on metal", "hydrogen": [{"nearest_O_Å": 2.406, "its_metals": "Ga at 1.79 Å (4 O), In at 2.07 Å (5 O)", "Bader_charge_e": -0.5}]}, "end_over_the_start_eV": {"r²SCAN": 0.03, "HSE06": 0.05, "DD-PBE0": 0.05, "HISS": 0.09, "HSE06, relaxed": 0.05}, "barrier_eV": {"r²SCAN": 0.25, "HSE06": 0.29, "DD-PBE0": 0.3, "HISS": 0.34, "HSE06, relaxed": 0.3}, "barrier's_range_across_methods": {"eV": 0.09, "percent_of_their_mean": 31}, "zero-point_change_eV": -0.03, "rates": {"100 °C": {"prefactor_THz": 4.6, "log10_of_the_rate_per_second": {"r²SCAN": 9.3, "HSE06": 8.7, "DD-PBE0": 8.6, "HISS": 8.0, "HSE06, relaxed": 8.6}, "range_in_decades": 1.2, "H's_rate_over_D's": 1.2}, "250 °C": {"prefactor_THz": 4.1, "log10_of_the_rate_per_second": {"r²SCAN": 10.2, "HSE06": 9.8, "DD-PBE0": 9.7, "HISS": 9.3, "HSE06, relaxed": 9.8}, "range_in_decades": 0.9, "H's_rate_over_D's": 1.1}, "400 °C": {"prefactor_THz": 4.0, "log10_of_the_rate_per_second": {"r²SCAN": 10.7, "HSE06": 10.4, "DD-PBE0": 10.4, "HISS": 10.0, "HSE06, relaxed": 10.4}, "range_in_decades": 0.7, "H's_rate_over_D's": 1.1}}}, {"hop": "H moves among the metals", "saddles_on_the_way": 1, "H_moves_Å": [3.66], "film's_change": {"furthest_move": "O by 1.03 Å", "move_over_0.5_Å": "2 O and 1 Zn", "bonds_broken": "1 In–O and 2 Zn–O", "bonds_made": "2 Zn–O"}, "saddle": {"its_unstable_mode_moves_most": "H", "hydrogen": [{"nearest_O_Å": 2.341, "its_metals": "In at 2.05 Å (6 O), In at 2.10 Å (5 O)", "Bader_charge_e": -0.48}], "atoms_within_3.5_Å_of_the_moving_H_xyz": "H 0.00 0.00 0.00; In -1.38 -1.50 -0.20; In 1.90 0.87 -0.19; Ga -1.13 1.52 -1.25; O -0.92 -0.03 -2.15; O 0.37 2.33 -0.51; O -1.04 -1.13 1.89; O 1.98 -0.25 1.62; Ga 0.36 -0.08 2.69; O 0.32 -2.54 -1.03; Zn 0.78 -1.18 -2.41; O 2.15 0.09 -2.10; O -0.63 1.56 2.51; O -2.58 1.91 -0.07; Zn 0.45 2.92 1.49", "imaginary_wavenumber_cm⁻¹": 164}, "end": {"hydrogen_is": "H on metal", "hydrogen": [{"nearest_O_Å": 2.336, "its_metals": "Ga at 1.67 Å (4 O), In at 1.80 Å (5 O)", "Bader_charge_e": -0.46}]}, "end_over_the_start_eV": {"r²SCAN": 0.11, "HSE06": 0.11, "DD-PBE0": 0.12, "HISS": 0.12, "HSE06, relaxed": 0.11}, "barrier_eV": {"r²SCAN": 0.69, "HSE06": 0.72, "DD-PBE0": 0.73, "HISS": 0.83, "HSE06, relaxed": 0.71}, "barrier's_range_across_methods": {"eV": 0.14, "percent_of_their_mean": 19}, "zero-point_change_eV": -0.05, "rates": {"100 °C": {"prefactor_THz": 100.0, "log10_of_the_rate_per_second": {"r²SCAN": 4.7, "HSE06": 4.3, "DD-PBE0": 4.1, "HISS": 2.8, "HSE06, relaxed": 4.4}, "range_in_decades": 1.9, "H's_rate_over_D's": 1.3}, "250 °C": {"prefactor_THz": 82.0, "log10_of_the_rate_per_second": {"r²SCAN": 7.3, "HSE06": 7.0, "DD-PBE0": 6.9, "HISS": 5.9, "HSE06, relaxed": 7.0}, "range_in_decades": 1.4, "H's_rate_over_D's": 1.2}, "400 °C": {"prefactor_THz": 73.0, "log10_of_the_rate_per_second": {"r²SCAN": 8.7, "HSE06": 8.5, "DD-PBE0": 8.4, "HISS": 7.7, "HSE06, relaxed": 8.5}, "range_in_decades": 1.0, "H's_rate_over_D's": 1.1}}}]}], "note_on_the_runs": "A run of rough relaxations has up to four, with the time of all and the steps of the longest.", "run_times": ["rough r²SCAN relaxations of a search, in our DFT code, 10 runs (169 atoms): 95 to 387 s each on 8 vCPUs (AMD EPYC).", "rough r²SCAN bands, with their saddles and descents, in our DFT code, 45 runs (169 atoms): 146 to 2,369 s each on 8 vCPUs (AMD EPYC, Intel Xeon).", "r²SCAN saddle search and single point, in our DFT code, 6 runs (169 atoms): 225 to 334 s each on 8 vCPUs (AMD EPYC).", "single points in HSE06, DD-PBE0, HISS, with the search for lower states, in our DFT code, 10 runs (169 atoms): 39 to 70 s each on one H200.", "HSE06 saddle search and single point, in our DFT code, 5 runs (169 atoms): 28 to 70 s each on one H200.", "r²SCAN relaxation and single point, in our DFT code, 5 runs (169 atoms): 192 to 227 s each on 8 vCPUs (AMD EPYC).", "HSE06 relaxation and single point, in our DFT code, 5 runs (169 atoms): 23 to 27 s each on one H200.", "the whole cell's rough r²SCAN force constants, by finite differences, in our DFT code, 7 runs (169 atoms): 164 to 412 s each on one H200."]}